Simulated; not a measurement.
{"material": "amorphous Si₆₉P₁₇Ca₁₄ oxide", "nominal_atomic_percent": {"Ca": 4.75, "O": 66.04, "P": 5.77, "Si": 23.43}, "how_its_cells_were_made": "The learned potential PET-MAD-S 1.6 cooled 6 melts of about 102 atoms (starting temperature 4200 to 4500 K) at 92 to 99 K/ps, with its pressure corrected to DFT's, to 45% of their starting temperature, and then to 300 K in a few ps. VASP, in r²SCAN+rVV10 without spin, then relaxed each glass's atoms and volume at 0 K. Springs kept the hot anions from pairing. So fast a quench leaves more disorder than a real glass has, and the composition may really crystallise or unmix.", "cells": 6, "density": {"method": "The volume that VASP's r²SCAN+rVV10 gave after the learned potential's quench.", "known_error": "It was 4% from the measured density (root mean square) in 45 oxide glasses and dense films.", "g_per_cm3": 2.45}, "thermal_conductivity": {"method": "Calculated by the harmonic theory of Allen and Feldman, in r²SCAN+rVV10 without spin, by our plane-wave PAW DFT code. That relaxed each cell's atoms again at its volume, to 0.003 eV/Å, and found its force constants by perturbation theory, at 500 eV and Γ. They were interpolated to 4×4×4 wavevectors, with the long-ranged forces of the Born charges. A mode's diffusivity sums its couplings to the others by the heat flux, and we gave that sum's delta function a Gaussian's standard deviation of 1.4 to 1.5 meV, which is four spacings of the lower half of the modes. The modes have Bose–Einstein statistics, and the structure is frozen at every temperature. Anharmonicity, the long free paths of sound waves, any electrons' heat and a film's interfaces are left out.", "known_error": "It usually reads low, and it failed its check on films. For about 55 bulk oxide glasses at room temperature, it gave a median 0.8 of the measured value, and 0.65 to 1.1 for eight in ten. About a quarter of those were measured as diffusivities, which we multiplied by our own heat capacities. For 19 oxide and nitride films the median was 0.8 too, but that range was 0.5 to 1.6, and it predicted the changes between one laboratory's films no better than assuming none. In–Zn and In–Ga–Zn oxides read 0.45 to 0.75, and no oxide of Hf or Zr could be checked. Other temperatures are nearly unchecked, and the cold values can be much lower still, as Si₃N₄'s was at 100 K.", "numerical_tests": "In tests on three to fourteen oxide cells each, other k-points, a higher cutoff or HSE06 moved the value at 300 K by under 2%. Twice the atoms moved Al₂O₃'s by 2%, and SiO₂'s by −1 ± 8%. VASP's force constants, with our own sum, agreed within 3% in two cells.", "cautions": ["Some of these results are doubtful; see the notes after them."], "at_300_k_w_per_m_k": 0.827, "its_standard_error_over_the_cells": 0.02, "by_cell_at_300_k_w_per_m_k": {"1": 0.774, "2": 0.828, "3": 0.868, "4": 0.746, "5": 0.91, "6": 0.832}, "thermal_diffusivity_at_300_k_mm2_per_s": 0.462, "by_temperature_w_per_m_k": {"100 K": 0.432, "150 K": 0.587, "200 K": 0.693, "250 K": 0.769, "300 K": 0.827, "400 K": 0.907, "500 K": 0.958, "600 K": 0.992}, "notes_on_the_results": {"cautions": ["In cell 1, some interpolated modes away from Γ are imaginary, and are left out."]}}, "minimum_thermal_conductivity": {"method": "Cahill and Pohl's formula, for comparison, with the speeds of sound from Voigt's averages of VASP's r²SCAN+rVV10 elastic constants. For those a learned potential proposed how the ions follow a strain.", "known_error": "For about 75 oxides and nitrides, the value at 300 K was a median 1.0 times the measured one, and 0.7 to 1.6 for eight in ten. Such cells' Young's moduli average about a fifth under the measured ones, so the speeds are probably a tenth low.", "longitudinal_and_transverse_speeds_km_per_s": [5.51, 3.29], "at_300_k_w_per_m_k": 1.0, "at_high_temperature_w_per_m_k": 1.2}, "thermodynamics": {"method": "Our harmonic sums over the same r²SCAN+rVV10 modes of our DFT code, at constant volume.", "known_error": "They weren't checked against measurements. They leave out anharmonicity, expansion, the glass transition and the configurational entropy.", "heat_capacity_j_per_g_k": {"100 K": 0.276, "150 K": 0.424, "200 K": 0.546, "250 K": 0.646, "300 K": 0.73, "400 K": 0.858, "500 K": 0.946, "600 K": 1.01}, "vibrational_entropy_at_300_k_j_per_k_and_mole_of_atoms": 15.1, "zero_point_energy_mev_per_atom": 101.0}, "vibrations": {"method": "Our sums over the same harmonic r²SCAN+rVV10 modes and Allen–Feldman diffusivities of our DFT code, with the cells pooled. A participation ratio is 1 where all atoms share a mode's energy equally.", "known_error": "They weren't checked against measurements. In four cells of various glasses, VASP's wavenumbers agreed within about 5 cm⁻¹ (root mean square). So small a cell describes the lowest band poorly, and overstates a localised mode's participation ratio.", "columns": ["per cent of the modes", "their mean diffusivity in mm²/s", "per cent of the conductivity at 300 K", "their mean participation ratio at Γ", "per cent of the infrared intensity at Γ, by the Born charges of every cell"], "by_wavenumber_per_cm": {"0 to 100": [7.0, 0.834, 20.5, 0.44, 0.3], "100 to 200": [12.8, 0.659, 28.7, 0.44, 1.1], "200 to 300": [12.1, 0.503, 19.2, 0.44, 2.1], "300 to 400": [12.8, 0.381, 13.8, 0.46, 4.7], "400 to 500": [11.7, 0.288, 8.3, 0.44, 10.8], "500 to 600": [6.6, 0.207, 2.9, 0.33, 3.7], "600 to 700": [4.4, 0.273, 2.0, 0.34, 2.5], "700 to 800": [6.0, 0.245, 1.9, 0.29, 4.1], "800 to 900": [4.8, 0.13, 0.7, 0.19, 4.0], "900 to 1000": [3.1, 0.079, 0.2, 0.09, 14.3], "1000 to 1100": [8.2, 0.186, 0.9, 0.21, 31.8], "1100 to 1200": [6.7, 0.24, 0.7, 0.21, 14.4], "1200 to 1300": [3.1, 0.204, 0.2, 0.1, 5.0], "1300 to 1400": [0.6, 0.061, 0.0, 0.04, 1.0]}}, "dielectric_response": {"method": "Perturbation theory in r²SCAN+rVV10 by our DFT code, on a shifted 2×2×2 mesh, with the ions' part from the harmonic modes at Γ. One soft mode can dominate that part in a cell, so these are medians over every cell.", "known_error": "These weren't themselves checked against measurements. In 356 oxide cells both constants were a median 2% above those of a method in VASP, whose static constant erred by about 25% against measured oxides. That one was 1.6 to 1.8 times too high for five of nine films with much La or Zr, and only 0.4 to 0.6 of the four highest measured constants, those of Nb₂O₅, SrTa₂O₆, LaLuO₃ and a bismuth borate.", "electronic_dielectric_constant": 2.3, "static_dielectric_constant": 5.25, "mean_born_charges_e": {"Ca": 2.36, "O": -1.62, "P": 3.41, "Si": 3.25}}, "run_times": ["r²SCAN+rVV10 relaxation, perturbation theory with a field and Allen–Feldman sums in our DFT code, 6 runs (100 to 103 atoms): 420 to 602 s each on 16 vCPUs (AMD EPYC)."]}